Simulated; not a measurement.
{"formula": "NiAlCrO4", "space_group": "P4_122", "property": "lattice thermal conductivity", "of": {"temperature_K": 600}, "method": {"name": "the phonons' Boltzmann equation with three-phonon, four-phonon and isotope scattering but none by spins, and wave-like tunnelling between branches, on forces from r²SCAN+U", "program": "The DFT code, phono3py 4.13 and FourPhonon 1.3, with our own scripts for the force constants", "known_error": "In our test of r²SCAN near 300 K on 44 crystals that are bonded in three dimensions, it lay typically 13% above single crystals' measured values and 50% above polycrystals', and one in ten was off by a factor of 2. None of those was a metal or a magnet, or held hydrogen."}, "notes": ["The conductivity is a mean over directions, for the perfect lattice as it is at 0 K, whether or not that survives to this temperature.", "The force constants were fitted to the forces in 26 randomly displaced supercells, with Born charges found by perturbation theory with PBEsol+U, on the crystal as relaxed in that, with a U of 2.8 eV on Cr and 6.2 eV on Ni.", "The strongest bonds set the cubic forces' share, which says little of a loosely held atom.", "The carriers' medians are weighted by the heat that each mode carries, and that of the free path needn't be the product of the other two. These medians follow whichever modes still carry the heat, so more scattering can raise them.", "Branches are counted from the lowest at each wavevector.", "The phonons' mesh has 245 wavevectors, and a listed mode's share of the heat is that of all its equivalent wavevectors together. The modes nearest Γ also stand for the longer waves that the mesh misses, so their shares, and those of the lowest frequencies, depend on the mesh.", "Tunnelling between branches is in the conductivity, and is left out of the shares of the heat and of the medians.", "The crystal is taken as perfectly ordered, and any mixing of its elements on one kind of site, as in a solid solution, would usually lower the conductivity, and greatly if their masses differ widely.", "An element's sites are numbered in the order in which the structure lists them.", "The heat capacity and the diffusivity too are the vibrations' alone.", "Wavevectors q are in the reciprocal axes of the conventional cell.", "The remaining notes are on the crystal's structure and ground state.", "In our tests on oxides, the gap in r²SCAN with a U missed measured ones by 0.5 eV on average, and was about as often too wide as too narrow.", "r²SCAN+U can choose the wrong magnetic order, or give one to a crystal that really has none."], "caution": "The crystal's structure or ground state is in some doubt; see the notes after the results.", "values": {"conductivity_W_per_m_K": 18, "conductivity_by_axis_W_per_m_K": {"a": 18, "b": 18, "c": 18}, "isotopically_pure_conductivity_W_per_m_K": 18, "conductivity_in_100_nm_grains_W_per_m_K": 9.5, "frequency_below_which_heat_is_carried_in_100_nm_grains_cm-1": {"50%": 116, "90%": 265}, "percent_of_heat_by_the_lowest_three_branches_in_100_nm_grains": 68, "lattice_thermal_diffusivity_mm2_per_s": 4.7, "isochoric_heat_capacity_MJ_per_m3_K": 3.85, "heat_carriers": {"median_free_path_nm": 85, "median_speed_km_per_s": 4.4, "median_lifetime_ps": 18, "percent_of_heat_capacity_that_carries_half_the_heat": 0.46}, "frequency_below_which_heat_is_carried_cm-1": {"50%": 89, "90%": 162}, "percent_of_heat_by_frequency_cm-1": {"0 to 50": 14, "50 to 100": 47, "100 to 150": 25, "150 to 200": 6, "200 to 250": 2, "250 to 300": 2, "over 300": 4}, "percent_of_heat_by_branch": {"1": 24, "2": 35, "3": 22, "4": 6, "5": 3, "6": 0, "7 to 84": 9}, "modes_that_carry_the_most_heat": [{"branch": 3, "at": "q = (1/7, 0, 0)", "equivalent_wavevectors": 4, "frequency_cm-1": 71, "speed_km_per_s": 8.4, "lifetime_ps": 34, "percent_of_heat": 6.4}, {"branch": 2, "at": "q = (1/7, 0, 0)", "equivalent_wavevectors": 4, "frequency_cm-1": 40, "speed_km_per_s": 4.7, "lifetime_ps": 92, "percent_of_heat": 5.4}, {"branch": 3, "at": "q = (1/7, 0, 1/5)", "equivalent_wavevectors": 8, "frequency_cm-1": 99, "speed_km_per_s": 8.2, "lifetime_ps": 18, "percent_of_heat": 5.3}, {"branch": 2, "at": "q = (1/7, 1/7, 1/5)", "equivalent_wavevectors": 8, "frequency_cm-1": 68, "speed_km_per_s": 4.7, "lifetime_ps": 41, "percent_of_heat": 3.6}, {"branch": 2, "at": "q = (0, 0, 1/5)", "equivalent_wavevectors": 2, "frequency_cm-1": 39, "speed_km_per_s": 4.7, "lifetime_ps": 110, "percent_of_heat": 3.1}, {"branch": 2, "at": "q = (1/7, 0, 1/5)", "equivalent_wavevectors": 8, "frequency_cm-1": 52, "speed_km_per_s": 4.4, "lifetime_ps": 35, "percent_of_heat": 3.0}, {"branch": 1, "at": "q = (0, 0, 1/5)", "equivalent_wavevectors": 2, "frequency_cm-1": 38, "speed_km_per_s": 4.6, "lifetime_ps": 110, "percent_of_heat": 3.0}, {"branch": 2, "at": "q = (1/7, 1/7, 0)", "equivalent_wavevectors": 4, "frequency_cm-1": 56, "speed_km_per_s": 4.6, "lifetime_ps": 62, "percent_of_heat": 3.0}], "heat_capacity_weighted_anharmonic_linewidth_percent_of_frequency": 1.3, "cubic_forces_at_classical_thermal_displacements_percent_of_harmonic": 20, "four_phonon_percent_of_heat_carrying_phonons_scattering": 5, "tunnelling_percent_of_conductivity": 5}, "structure": {"cell": {"a": 5.78, "c": 8.155}, "sites": [["Ni", "4a", 0, 0.2463, 0], ["Al", "4c", 0.2511, 0.2511, 0.375], ["Cr", "4b", 0.5, 0.2475, 0], ["O", "8d", 0.0047, 0.2588, 0.7469], ["O", "8d", 0.258, 0.4971, 0.9945]], "relaxed_in": "r²SCAN+U (U = 2.4 eV on Ni and 1 eV on Cr)", "starting_structure": "a calculated one from the Open Quantum Materials Database"}, "ground_state": {"method": "r²SCAN+U", "program": "dft", "energy_above_hull_meV_per_atom": 0, "magnetic_order": "antiferromagnetic"}, "notes_on_the_results": {"notes": ["The forces are those of the antiferromagnetic state that was calculated, at 0 K. Its spins then have less symmetry than the crystal, so the fit averages the force constants over their domains, and misses the harmonic forces by 1.4%. Heat that the spins carry is left out, and so is their scattering of phonons. That scattering would lower the lattice's part, above all where the spins are disordered. In our test at 300 K, MnF₂, MnO and MnTe, and NiO and Fe₂O₃ with a U, came out at 0.7 to 1.4 times their measured conductivities, but Cr₂O₃ at 3.4 times.", "The conductivity would be 5% higher without four-phonon scattering, and unchanged in the relaxation-time approximation.", "Our own correction for the longest sound waves, which phono3py's mesh samples poorly, gives 17% of the conductivity.", "The grains' walls are taken to scatter every phonon. The conductivity in grains includes 0.86 W/(m K) of tunnelling, which was calculated again with the walls' scattering added to the modes' widths.", "Tunnelling isn't calculated again for the mean values without four-phonon scattering and with one isotope of each element, but is held at 0.86 W/(m K).", "By the fitted force constants, the lowest optical mode at Γ is 161 cm⁻¹, moving the atoms mostly perpendicular to c, with 67% of its kinetic energy on Ni, 17% on O and 11% on Al; and the lowest mode of the waves that double the cell, at Z, is 93 cm⁻¹, moving the atoms mostly perpendicular to c, with 34% of its kinetic energy on Ni, 29% on O (15% on O1 and 15% on O2), 25% on Cr and 12% on Al. A mode can be low because its atoms are heavy, so these shares needn't show which atom is held most loosely.", "A separate calculation of its harmonic spectrum, by frozen waves, found no imaginary mode at its own wavevectors.", "The remaining notes are on the crystal's structure and ground state.", "In rougher runs, whose k-points may differ, another magnetic order lies only 1.7 meV per Ni or Cr atom above the one that is given, and has a gap in r²SCAN+U that is about 0.3 eV narrower."]}, "run_times": {"this_property": ["Drawing of randomly displaced supercells: 6 s on 4 vCPUs (AMD EPYC).", "r²SCAN+U single point, 30 runs (spin-polarised): from 67 s (224 atoms, 2 k-points) to 3.3 min (280 atoms, 4 k-points) on 16 vCPUs (AMD EPYC), summing to 63 min.", "PBEsol+U single point, 2 runs (56 atoms, spin-polarised): 16 s (3×3×3 k-mesh) and 45 s (96 k-points) on 16 vCPUs (AMD EPYC).", "PBEsol+U relaxation (56 atoms, 3×3×3 k-mesh, spin-polarised, 4 steps): 20 s on 16 vCPUs (AMD EPYC).", "PBEsol+U single point with band energies, 2 runs (56 atoms, 96 k-points, spin-polarised): 65 s (bands at 32 k-points) and 87 s (bands at 18 k-points) on 16 vCPUs (AMD EPYC).", "PBEsol+U DFPT permittivity and Born charges with their ground state (56 atoms, 3×3×3 k-mesh, further k-points of its own for the field's response, spin-polarised): 1.9 min on 16 vCPUs (AMD EPYC).", "phono3py and FourPhonon, phonon Boltzmann transport with three-phonon scattering and randomly sampled four-phonon processes, after a fit of force constants to given forces (28 atoms, 245 three-phonon q-points): 5.3 min on 16 vCPUs (AMD EPYC).", "Together these used 20 vCPU-hours."]}}